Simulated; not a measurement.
{"formula": "Co0.733Fe0.267Al", "space_group": "Pm-3m", "property": "random alloy", "of": {"alloy": "Co1-xFexAl", "x": 0.267}, "method": {"name": "r²SCAN on a special quasirandom cell of 60 atoms, at 0 K and without the entropy of mixing", "program": "The DFT code, and icet 4.0 for the arrangement", "known_error": "We have no test on such alloys, and in our tests on eight alloys of two metals, the mixing energy missed the measured or fitted one by 17 meV per atom on average, and by 48 in Cu–Au."}, "notes": ["Those differ slightly, which adds to the error of any difference between the runs, and can by itself fail a check.", "The cell's spins were started in the antiferromagnetic order that was found for FeAl. No other start was tried, so a lower state may exist, and a real alloy's spins may be disordered. The mixing energy is taken from each end member's own lowest state, which for CoAl is antiferromagnetic.", "In our tests on metals, r²SCAN made strong magnets' moments 14% too large on average, and gave moments to many that have no magnetic order, which can also shift a mixing energy.", "The distances are means over each shared site's 8 nearest atoms.", "Our list of phases has no other structure of this formula, so none was compared.", "r²SCAN puts the magnetic metals Cr, Fe and Co too low in energy beside many of their compounds, so one that has been made can seem unstable, most of all where that element is among its competing phases. In our tests, the formation energies of CoSb, Co₂P, Zr₂Co, HfCo₂, FeGe, FeSi and Cr₃Si lay about 0.1 to 0.2 eV per atom above measured ones, but those of Pt's alloys with Cr or Fe (CrPt₃, FePt, FePt₃ and Fe₃Pt) lay about as far below."], "values": {"mixing_energy_meV_per_atom": 9.6, "interaction_parameter_eV_per_shared_site": 0.099, "formation_energy_eV_per_atom": -0.437, "net_spin_moment_μB_per_atom": null, "mean_sizes_of_spin_moments_in_atomic_spheres_μB": {"Co": 0.07, "Fe": 0.55}, "density_g_per_cm3": 6.23, "volume_Å3_per_atom": 11.34, "volume_above_vegards_law_percent": -3.2, "mean_nearest_neighbour_distances_Å": {"Co–Al": 2.45, "Fe–Al": 2.45}}, "structure": {"cell": {"a": 2.831}, "sites": [[{"Co": 0.733, "Fe": 0.267}, "1a", 0, 0, 0], ["Al", "1b", 0.5, 0.5, 0.5]], "relaxed_in": "r²SCAN", "starting_structure": "one between the relaxed CoAl and FeAl, both begun in the structure of CoAl, which is a calculated one from the Materials Project"}, "ground_state": {"method": "r²SCAN", "program": "dft", "energy_above_hull_meV_per_atom": 22}, "notes_on_the_results": {"notes": ["Among measured and predicted phases the hull is of CoAl (Pm-3m), Fe3Al4 (C2/m) and Fe2Al (P-3m1), and lies 12 meV per atom below the end members in this structure, from which the mixing energy is taken.", "The mixing energy takes the end members on the cell's own k-points, and would be 9.3 meV per atom with them on their usual meshes. In our tests on small cells of metals, the k-points left errors of up to 4 meV per atom in the mixing energy.", "The cell's net moment of 0.04 μB per atom doesn't count as a value, since it depends on how this one arrangement shares the atoms between the two directions of spin.", "The structure is the supercell's average, in CoAl's symmetry, and the atoms lie up to 0.14 Å from its sites. A learned potential took the relaxation's first steps, and DFT finished it.", "The formation energy is relative to ferromagnetic fcc Co (lower in r²SCAN than its usual form), ferromagnetic bcc Fe and fcc Al."]}, "run_times": {"this_property": ["r²SCAN single point, 22 runs: from 2 s (2 atoms, 500 k-points, spin-polarised) to 12 s (8 atoms, 864 k-points, spin-polarised, light settings) on 4 vCPUs, summing to 2.4 min.", "r²SCAN single point, 3 runs (spin-polarised): from 17 s (4 atoms, 2,250 k-points) to 11 min (60 atoms, 150 k-points) on 16 vCPUs (AMD EPYC), summing to 12 min.", "r²SCAN relaxation, 9 runs (spin-polarised): from 8 s (2 atoms, 4,000 k-points, 6 steps) to 39 s (4 atoms, 5,488 k-points, 5 steps) on 4 vCPUs, summing to 2.2 min.", "r²SCAN relaxation, 2 runs (spin-polarised): 11 s (4 atoms, 4,056 k-points, 6 steps) and 20 min (60 atoms, 60 k-points, 7 steps) on 16 vCPUs (AMD EPYC).", "r²SCAN single point with band energies (4 atoms, 5,488 k-points, bands at 405 k-points, spin-polarised): 30 s on 4 vCPUs (Intel Xeon Platinum 8259CL).", "r²SCAN single point with band energies (4 atoms, 4,056 k-points, bands at 375 k-points, spin-polarised): 9 s on 16 vCPUs (AMD EPYC).", "The learned potential PET-OMat, first guess at the structure, which DFT may not use (2 atoms): 11 s on 4 vCPUs (AMD EPYC).", "r²SCAN single point, 7 runs (2 atoms, spin-polarised): from 3 s (500 k-points) to 7 s (3,456 k-points, light settings) on 4 vCPUs (AMD EPYC), summing to 34 s.", "r²SCAN relaxation (2 atoms, 3,456 k-points, spin-polarised, 5 steps): 21 s on 4 vCPUs (AMD EPYC).", "The learned potential PET-OMat, relaxations of the shaken end members, with the choice of their supercell (60 atoms): 25 s on 4 vCPUs (AMD EPYC).", "icet and the learned potential PET-OMat, search for a special quasirandom structure, and its relaxation to start DFT from (60 atoms): 15 s on 4 vCPUs (AMD EPYC).", "Together these used 9.0 vCPU-hours.", "Its runs, timed or not, include those on its pure end members."]}}